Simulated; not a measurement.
{"formula": "YCuSnSeS2", "space_group": "Cmcm", "property": "band gap under pressure", "method": {"name": "r²SCAN, from cells of slightly less and more volume with the shape and atoms relaxed, at 0 K", "program": "dft", "known_error": "In our tests of r²SCAN on nine mostly stiff crystals without moments, the gap's dE/d ln V was on average 1.0 eV from the measured one and its dE/dP 7 meV per GPa, though a soft crystal's error per GPa can be many times that."}, "notes": ["The slopes leave out spin–orbit coupling, which can change them.", "The remaining notes are on the crystal's structure and ground state.", "r²SCAN puts Cu's and Ag's filled d levels too high, so such a compound's gap is typically 0.6 to 1.1 eV too narrow, and can close."], "caution": "Some of these results are doubtful; see the notes after them.", "values": {"gap_slope_with_pressure_meV_per_GPa": null, "gap_slope_with_log_volume_eV": null, "least_direct_gap_slope_with_log_volume_eV": -1.94, "hydrostatic_bulk_modulus_GPa": 52.0}, "structure": {"cell": {"a": 3.921, "b": 13.015, "c": 10.552}, "sites": [["Y", "4a", 0, 0, 0], ["Cu", "4c", 0, 0.469, 0.25], ["Sn", "4c", 0, 0.7706, 0.25], ["Se", "4c", 0, 0.0882, 0.25], ["S", "8f", 0, 0.3652, 0.0737]], "relaxed_in": "r²SCAN", "starting_structure": "a calculated one from the Open Quantum Materials Database"}, "ground_state": {"method": "r²SCAN", "program": "dft", "energy_above_hull_meV_per_atom": 81, "band_gap_eV": 1.24, "band_gap_with_spin_orbit_eV": 1.21, "magnetic_order": "none"}, "notes_on_the_results": {"notes": ["With 2% less and more volume (steps of 0.02 in ln V), and the shape and atoms relaxed, the pressure changes by +1.09 and −0.99 GPa, which is a bulk modulus of 52.0 GPa. Each 1% of volume changes a by 0.20%, b by 0.45% and c by 0.35%.", "The r²SCAN gap changes by −44 meV when squeezed and by +35 meV when stretched. Those make no single slope. The squeezed side alone gives a dE/d ln V of 2.20 eV and the stretched side 1.77, and neither counts as a result.", "The least direct gap changes by +36 meV when squeezed and by −42 meV when stretched, so its dE/d ln V is −1.94 eV and its dE/dP is 37.4 meV per GPa.", "A small strain leads to a lower energy, so the structure may be unstable, and these results are for it with its symmetry kept."]}, "run_times": {"this_property": ["r²SCAN relaxation in a fixed cell, 6 runs (12 atoms, 180 k-points): from 10 s (2 steps) to 19 s (4 steps) on 16 vCPUs (AMD EPYC), summing to 83 s.", "r²SCAN single point with band energies, 3 runs (12 atoms, 48 k-points, bands at 32 k-points): 20 to 21 s each on 4 vCPUs (AMD EPYC), summing to 62 s.", "Together these used 26 vCPU-minutes."]}}